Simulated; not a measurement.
{"formula": "Li2TaNbO6", "space_group": "R3", "property": "Seebeck coefficient against doping and temperature", "of": {"carriers": "holes"}, "method": {"name": "Boltzmann equation at a constant relaxation time, on r²SCAN's bands with spin–orbit coupling", "program": "The DFT code and BoltzTraP2 26.3.1"}, "notes": ["BoltzTraP2 interpolated the bands from 399 k-points that symmetry leaves distinct, and misses further points near the edges by about 3 meV.", "Each mass is that of one parabolic band with as many holes and the same conductivity or Seebeck coefficient.", "The values without an axis are for grains of all orientations side by side.", "While one sign of carrier conducts, the coefficient depends on how the relaxation time changes with energy, and not on its length. The second set of values has scattering in proportion to the density of states, which in doped crystals missed measurements by more, nearly always falling short, and sometimes had the wrong sign.", "Doping only moves the Fermi level in the static crystal's bands, which is crude at 10²¹ per cm³. Phonon drag and polarons are left out, and whether the crystal can be so doped or so heated isn't calculated.", "The remaining notes are on the crystal's structure and ground state.", "In a wide-gap oxide of Ti, V, Nb, Ta, Mo or W, the gap in r²SCAN is typically 0 to 15% below the measured edge of absorption, by our tests."], "caution": "Some of these results are doubtful; see the notes after them.", "structure": {"cell": {"a": 5.136, "c": 13.84}, "sites": [["Li", "3a", 0, 0, 0], ["Li", "3a", 0, 0, 0.4965], ["Ta", "3a", 0, 0, 0.7152], ["Nb", "3a", 0, 0, 0.2159], ["O", "9b", 0.0456, 0.3437, 0.7814], ["O", "9b", 0.0466, 0.7029, 0.2817]], "relaxed_in": "r²SCAN", "starting_structure": "an ordered model of a disordered alloy, made by putting other elements into a structure from the Materials Project or the Crystallography Open Database and relaxing it with the learned potential PET-OMat"}, "values": {"net_doping_per_cm3": [1e+18, 1e+19, 1e+20, 1e+21], "seebeck_coefficient_microvolt_per_K": {"300 K": [705, 508, 321, 176], "600 K": [846, 648, 451, 261], "900 K": [902, 704, 506, 310]}, "seebeck_coefficient_with_scattering_by_density_of_states_microvolt_per_K": {"300 K": [560, 363, 176, 38], "600 K": [717, 519, 323, 144], "900 K": [805, 607, 409, 221]}, "seebeck_coefficient_by_axis_microvolt_per_K": {"a": {"300 K": [695, 498, 310, 165], "600 K": [838, 640, 443, 254], "900 K": [896, 698, 500, 305]}, "c": {"300 K": [733, 536, 349, 202], "600 K": [862, 664, 466, 273], "900 K": [912, 714, 516, 320]}}, "conductivity_over_relaxation_time_1e18_per_ohm_m_s": {"300 K": [0.0091, 0.09, 0.87, 6.9], "600 K": [0.0053, 0.053, 0.52, 4.9], "900 K": [0.004, 0.04, 0.4, 3.9]}, "conductivity_over_relaxation_time_by_axis_1e18_per_ohm_m_s": {"a": {"300 K": [0.0099, 0.099, 0.94, 7.2], "600 K": [0.0054, 0.054, 0.53, 4.9], "900 K": [0.004, 0.04, 0.4, 3.8]}, "c": {"300 K": [0.0073, 0.072, 0.71, 6.3], "600 K": [0.0051, 0.051, 0.51, 4.9], "900 K": [0.0042, 0.042, 0.42, 4.1]}}, "fermi_level_below_the_valence_band_top_eV": {"300 K": [-0.13, -0.07, -0.01, 0.06], "600 K": [-0.36, -0.24, -0.12, 0.0], "900 K": [-0.62, -0.44, -0.26, -0.08]}, "conductivity_mass_in_electron_masses": {"300 K": [3.1, 3.1, 3.3, 4.1], "600 K": [5.3, 5.3, 5.4, 5.8], "900 K": [7.0, 7.0, 7.0, 7.2]}, "seebeck_mass_in_electron_masses": {"300 K": [5.2, 5.2, 5.6, 7.8], "600 K": [7.7, 7.7, 7.7, 8.0], "900 K": [7.9, 7.9, 7.9, 7.9]}, "highest_power_factor_over_relaxation_time_1e10_W_per_m_K2_s": {"300 K": 21, "600 K": 33, "900 K": 37}, "doping_at_that_power_factor_per_cm3": {"300 K": 1e+21, "600 K": 1e+21, "900 K": 1e+21}, "seebeck_coefficient_at_that_power_factor_microvolt_per_K": {"300 K": 176, "600 K": 261, "900 K": 310}, "gap_of_these_bands_eV": 3.99}, "ground_state": {"method": "r²SCAN", "program": "dft", "energy_above_hull_meV_per_atom": 2, "magnetic_order": "none"}, "notes_on_the_results": {"notes": ["The bands have a gap of 3.99 eV, against a gap of 4.07 eV without spin–orbit coupling.", "Within 0.3 eV of their top, the valence bands have maxima at a point near k = (0, 0, 0.46) (2 valleys, with one spin), at a point near k = (0, 0, 0.5) (2 valleys, with one spin, 0.03 eV lower), at a point near k = (0, 0, 0.25) (2 valleys, with one spin, 0.05 eV lower), at Γ (one valley, with one spin, 0.07 eV lower) and further off at other points. Here k is in the reciprocal axes of the conventional cell. Valleys with a barrier of under 15 meV between them count as one. Where the coupling parts the spins, a valley that is named for a point may lie beside it.", "The highest power factor is sought among the dopings of 10¹⁷ to 10²¹ per cm³ that give the coefficient the carriers' own sign, and leave the Fermi level within 0.5 eV of the gap. At 300, 600 and 900 K it is still rising at one of those limits."], "on_the_method": {"known_error": "In our only tests with gaps over 1 eV in r²SCAN, on three oxides and TiCoSb, whose gaps reach 2.2 eV, it fell short of all 14 measured coefficients, typically by a third."}}, "run_times": {"this_property": ["r²SCAN+SOC single point with band energies, 3 runs (10 atoms, 98 k-points): from 10 s (bands at 65 k-points) to 27 s (bands at 296 k-points) on 16 vCPUs (AMD EPYC), summing to 48 s.", "BoltzTraP2, band interpolation and Boltzmann transport (10 atoms, 22 bands, 399 irreducible k-points): 17 s on 4 vCPUs (AMD EPYC).", "BoltzTraP2, band interpolation and search for valleys (10 atoms, 22 bands, 399 irreducible k-points): 7 s on 4 vCPUs (AMD EPYC).", "Together these used 14 vCPU-minutes."]}}